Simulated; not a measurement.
{"material": "amorphous SiO₂/largely crystalline HfO₂ with an oxide layer of 75% V and 25% Sr", "family": "dipole layers between amorphous silica and largely crystalline hafnia", "design": {"dopant": "V", "codopant": "Sr", "share": 25}, "added_cations_1e14_per_cm2": {"Sr": 1.81, "V": 5.44}, "method": "Learned potentials made this structure. NEP89 quenched the two films, and PET-MAD relaxed them, and then, with every mass set to 25 u, melted the middle of the stack at 5000 K, held it at 3200 K for 4.5 ps, cooled it to 1400 K in 9 ps and then to 100 K, and relaxed it. r²SCAN at 500 eV (PAW, Γ point, dipole correction) then relaxed it for up to 12 steps, towards 0.12 eV/Å. Atoms tagged 0 stayed where the potentials put them, and those tagged 2 moved as one body. The undoped stacks' and crystalline oxides' values were calculated beforehand in the DFT code, with the same PAW files. A threshold shift is the vacuum step of a blank, which is the same stack with a layer of HfO₂, less this stack's.", "check_against_measurements": "This method missed its check: for six elements, differences between mean shifts were 0.32 V off, where 0.25 was allowed and predicting no change gives 0.44. That supports a large change's direction, and not its size. The other quantities are unchecked. Measured with Sr alone, in other stacks: the most negative of five caps of unknown dose (Kirsch et al., Applied Physics Letters, 2008), whose shifts were 0.25 to 0.6 V in size (Sivasubramani et al., VLSI Symposium 2007). No measured shift was compared for V.", "limits": "There is no silicon channel, gate metal or fixed charge, and the layer was put at the interface by hand. The potentials have no explicit long-range electrostatics. PET-MAD's energies favour large dipoles more than r²SCAN's do, so it probably exaggerates differences between layers. The slab's free faces can set its gap. The melt's height is fixed by an assumed volume for each oxide, which the added thickness mostly repeats.", "note": "This is one small glass. Its step scatters from glass to glass by 0.6 to 1.2 V, depending on the layer, so only the mean of many is a prediction. A state's shares are as the DFT code divides it among the atoms, and another division would give other shares.", "zero_of_the_shifts": "The blank only adds HfO₂ to HfO₂, which should shift nothing, yet its vacuum step lies 0.26 ± 0.05 V from that of the stack with no layer, for an unknown cause. So the zero of these shifts is unsure by about that much, and those from the blank were mostly more negative than the measured ones.", "threshold_shift_of_all_cells_V": {"mean": -0.378, "standard_error": 0.071, "cells": 126, "mean_from_the_stack_with_no_layer": -0.111}, "r2SCAN": {"vacuum_step_hafnia_less_silica_eV": -0.67, "slab_gap_eV": 1.947, "highest_filled_state_shares": {"O": 0.95, "Si": 0.0, "Hf": 0.05, "V": 0.0, "Sr": 0.0}, "lowest_empty_state_shares": {"O": 0.26, "Si": 0.0, "Hf": 0.02, "V": 0.71, "Sr": 0.0}, "threshold_shift_V": -1.329, "largest_force_left_eV_per_angstrom": 0.567, "dopants": {"Sr": {"effective_coordination_number": 4.13, "oxygen_bond_angstrom": 2.453, "share_of_its_oxygens_on_Si": 0.11, "share_of_its_oxygens_on_Hf": 0.33}, "V": {"effective_coordination_number": 3.8, "oxygen_bond_angstrom": 1.72, "share_of_its_oxygens_on_Si": 0.08, "share_of_its_oxygens_on_Hf": 0.71}}, "Si_O_Si_bridges": 46, "oxygens_on_one_Si": 4, "O_O_bonds": 0}, "HSE06_on_that_structure": {"vacuum_step_hafnia_less_silica_eV": -0.695, "slab_gap_eV": 3.143}, "structure_from_the_learned_potentials": {"cell_angstrom": [10.5, 10.5, 30.0], "elements": "O O O O Si O O Si O O O Si O O Si O O Si O O O O O O O O O O Si O Si O Si O O Si O Si O O O O Si O Si O O Si O O Si Si Si O O Si O O O O O Si Si O Si Si O Si Si Si O O O O O O O O O O O Hf Hf O Hf Hf O O O O O O O O O O O O O Hf O Hf O Hf O O O Hf O O O O Hf O O O O O Hf O Hf O Hf Hf Hf Hf Hf Hf Hf Hf O O O Hf Hf O O Hf O O O Hf O Hf V O O Sr V O O O O V O Sr O O O O O O O V O O V V O", "tags": "1011110101001111001100110100100110001000100101010101011100000001010010011121111122212121112221212222221212111222111122121121111121221222222211121111111111111111111111111", "positions_angstrom": [[1.613, 2.027, 9.982], [8.316, 8.392, 5.595], [3.402, 3.796, 11.344], [0.572, 10.434, 12.491], [1.011, 1.466, 12.879], [8.422, 4.26, 12.35], [6.318, 6.711, 5.416], [2.97, 2.266, 10.921], [1.421, 1.264, 5.67], [6.432, 0.198, 10.676], [6.534, 1.057, 6.095], [5.37, 5.598, 6.108], [4.38, 9.21, 10.452], [4.539, 5.086, 9.553], [8.826, 7.49, 10.955], [0.019, 2.624, 12.351], [9.181, 1.003, 5.736], [1.27, 0.757, 8.967], [10.151, 8.185, 11.603], [8.29, 1.717, 11.448], [0.269, 9.429, 5.871], [5.67, 9.144, 5.903], [7.736, 6.821, 11.945], [3.114, 7.34, 9.298], [2.613, 5.385, 7.711], [5.912, 4.781, 11.732], [7.86, 4.992, 8.273], [8.038, 2.604, 7.453], [4.444, 5.046, 11.149], [3.978, 0.631, 5.871], [2.709, 4.539, 6.327], [9.35, 6.272, 10.059], [3.464, 7.917, 10.78], [3.137, 3.019, 6.624], [5.168, 0.045, 8.169], [8.206, 8.943, 8.495], [0.99, 9.951, 9.901], [0.126, 0.5, 6.254], [1.202, 4.577, 5.735], [2.591, 0.856, 8.04], [2.526, 1.647, 12.349], [9.595, 8.329, 7.917], [6.825, 8.054, 6.178], [3.978, 6.579, 11.609], [2.78, 1.459, 6.54], [4.165, 1.403, 10.256], [8.992, 4.563, 5.933], [7.229, 5.348, 12.503], [10.44, 6.802, 5.943], [6.227, 1.321, 13.165], [10.389, 5.257, 6.416], [0.821, 9.281, 11.378], [3.793, 6.082, 8.552], [0.842, 1.218, 18.667], [9.452, 3.645, 10.059], [7.177, 0.692, 12.076], [3.939, 5.173, 5.439], [8.042, 10.459, 7.93], [7.034, 8.044, 7.807], [0.086, 0.824, 7.866], [4.993, 6.322, 7.509], [9.786, 8.22, 6.301], [7.77, 4.099, 6.923], [8.167, 8.686, 10.074], [9.235, 4.966, 9.142], [5.048, 0.088, 9.842], [6.305, 4.276, 6.265], [5.329, 0.082, 6.546], [9.156, 3.055, 11.552], [7.97, 1.132, 6.818], [10.423, 5.112, 8.05], [2.197, 8.44, 11.681], [1.546, 9.138, 18.619], [6.753, 7.196, 20.501], [5.56, 7.158, 24.529], [9.558, 7.162, 20.893], [4.622, 3.827, 21.025], [5.525, 3.696, 18.789], [4.482, 6.069, 18.616], [4.565, 0.195, 20.888], [8.322, 1.906, 22.767], [1.602, 8.903, 24.156], [4.189, 0.154, 23.056], [8.838, 0.934, 18.2], [9.436, 3.656, 23.056], [2.966, 7.357, 19.06], [5.6, 5.401, 22.573], [7.537, 7.449, 17.328], [3.198, 4.147, 16.861], [4.276, 7.143, 20.875], [8.002, 7.152, 24.582], [2.75, 0.154, 24.58], [3.073, 5.405, 22.768], [0.482, 5.864, 15.929], [0.309, 7.156, 24.528], [6.849, 10.433, 16.746], [5.56, 3.654, 24.531], [0.352, 8.902, 22.571], [2.75, 3.654, 24.584], [1.602, 5.404, 24.156], [8.001, 0.153, 24.58], [6.854, 8.903, 24.157], [9.923, 5.967, 18.593], [1.602, 1.902, 24.156], [7.325, 1.842, 20.036], [0.35, 5.405, 22.569], [9.746, 3.655, 20.764], [0.31, 5.42, 20.427], [4.089, 9.008, 19.024], [3.073, 1.905, 22.767], [8.324, 8.903, 22.767], [8.322, 5.405, 22.766], [8.228, 7.285, 19.112], [9.607, 8.812, 18.759], [2.733, 6.93, 17.104], [1.79, 4.614, 19.398], [8.001, 3.656, 24.583], [5.6, 1.896, 22.574], [10.342, 10.165, 17.528], [0.35, 1.895, 22.572], [5.294, 2.082, 20.298], [5.412, 1.031, 18.485], [6.853, 1.902, 24.158], [0.392, 8.907, 20.466], [2.81, 0.157, 19.376], [5.555, 5.472, 20.232], [9.313, 1.775, 20.026], [7.466, 6.671, 15.517], [4.187, 3.655, 23.06], [2.056, 3.047, 18.188], [2.75, 7.154, 24.581], [5.601, 8.902, 22.573], [0.201, 3.523, 17.359], [9.439, 0.155, 23.054], [6.853, 5.404, 24.158], [3.073, 8.904, 22.766], [0.31, 3.656, 24.525], [4.188, 7.156, 23.057], [5.56, 0.155, 24.529], [0.309, 0.154, 24.528], [3.267, 2.122, 19.497], [5.506, 8.826, 20.487], [7.376, 5.243, 19.085], [9.438, 7.155, 23.054], [10.077, 5.076, 17.036], [1.143, 1.551, 14.502], [3.508, 10.44, 14.683], [5.525, 1.429, 15.327], [8.381, 9.173, 14.442], [8.456, 5.043, 16.452], [2.848, 1.452, 16.828], [5.842, 5.324, 16.531], [1.846, 10.237, 20.927], [2.242, 0.57, 15.497], [7.091, 2.816, 16.967], [1.86, 7.572, 14.89], [6.838, 5.544, 14.027], [9.108, 7.606, 14.518], [1.297, 9.736, 16.058], [3.846, 6.06, 15.054], [1.533, 7.146, 20.428], [9.574, 0.061, 20.921], [8.09, 9.989, 12.878], [3.939, 5.66, 16.637], [6.869, 8.605, 14.918], [9.228, 10.006, 15.708], [6.693, 4.244, 17.665], [7.007, 0.402, 18.27], [7.028, 9.439, 19.29]]}, "structure_after_r2SCAN": {"cell_angstrom": [10.5, 10.5, 30.0], "elements": "O O O O Si O O Si O O O Si O O Si O O Si O O O O O O O O O O Si O Si O Si O O Si O Si O O O O Si O Si O O Si O O Si Si Si O O Si O O O O O Si Si O Si Si O Si Si Si O O O O O O O O O O O Hf Hf O Hf Hf O O O O O O O O O O O O O Hf O Hf O Hf O O O Hf O O O O Hf O O O O O Hf O Hf O Hf Hf Hf Hf Hf Hf Hf Hf O O O Hf Hf O O Hf O O O Hf O Hf V O O Sr V O O O O V O Sr O O O O O O O V O O V V O", "tags": "1011110101001111001100110100100110001000100101010101011100000001010010011121111122212121112221212222221212111222111122121121111121221222222211121111111111111111111111111", "positions_angstrom": [[1.606, 2.006, 10.014], [8.316, 8.392, 5.595], [3.455, 3.766, 11.383], [0.543, 10.472, 12.429], [0.911, 1.514, 12.838], [8.416, 4.35, 12.459], [6.318, 6.711, 5.416], [2.955, 2.256, 10.964], [1.421, 1.264, 5.67], [6.436, 0.276, 10.559], [6.534, 1.057, 6.095], [5.37, 5.598, 6.108], [4.429, 9.187, 10.453], [4.494, 5.044, 9.532], [8.838, 7.499, 10.959], [-0.019, 2.673, 12.235], [9.181, 1.003, 5.736], [1.27, 0.757, 8.967], [10.154, 8.188, 11.661], [8.14, 1.829, 11.602], [0.269, 9.429, 5.871], [5.67, 9.144, 5.903], [7.754, 6.859, 11.964], [3.131, 7.34, 9.301], [2.613, 5.385, 7.711], [5.982, 4.777, 11.612], [7.86, 4.992, 8.273], [8.038, 2.604, 7.453], [4.475, 5.03, 11.126], [3.978, 0.631, 5.871], [2.709, 4.539, 6.327], [9.362, 6.284, 10.057], [3.49, 7.91, 10.783], [3.137, 3.019, 6.624], [5.168, 0.045, 8.169], [8.206, 8.943, 8.495], [0.966, 9.938, 9.872], [0.126, 0.5, 6.254], [1.202, 4.577, 5.735], [2.591, 0.856, 8.04], [2.475, 1.704, 12.426], [9.595, 8.329, 7.917], [6.825, 8.054, 6.178], [4.026, 6.568, 11.591], [2.78, 1.459, 6.54], [4.102, 1.346, 10.291], [8.992, 4.563, 5.933], [7.181, 5.414, 12.518], [10.44, 6.802, 5.943], [5.887, 1.335, 13.008], [10.389, 5.257, 6.416], [0.83, 9.285, 11.359], [3.793, 6.082, 8.552], [-0.423, 1.546, 18.753], [9.337, 3.664, 10.085], [6.98, 0.769, 12.029], [3.939, 5.173, 5.439], [8.042, 10.459, 7.93], [7.034, 8.044, 7.807], [0.086, 0.824, 7.866], [4.993, 6.322, 7.509], [9.786, 8.22, 6.301], [7.77, 4.099, 6.923], [8.194, 8.699, 10.077], [9.235, 4.966, 9.142], [5.024, 0.081, 9.82], [6.305, 4.276, 6.265], [5.329, 0.082, 6.546], [9.06, 3.13, 11.599], [7.97, 1.132, 6.818], [10.423, 5.112, 8.05], [2.205, 8.458, 11.623], [0.431, 9.477, 18.513], [5.562, 7.507, 20.392], [4.362, 7.497, 24.442], [8.359, 7.492, 20.801], [3.469, 4.156, 20.933], [4.332, 4.006, 18.674], [3.27, 6.37, 18.478], [3.415, 0.512, 20.802], [7.125, 2.245, 22.68], [0.405, 9.242, 24.068], [2.991, 0.494, 22.969], [7.654, 1.199, 18.105], [8.239, 3.995, 22.969], [1.775, 7.694, 18.968], [4.403, 5.74, 22.486], [6.508, 7.772, 17.188], [1.919, 4.338, 16.851], [3.086, 7.47, 20.762], [6.804, 7.491, 24.494], [1.553, 0.493, 24.493], [1.876, 5.744, 22.681], [-0.738, 5.79, 15.899], [-0.888, 7.495, 24.44], [5.666, 10.666, 16.66], [4.362, 3.993, 24.444], [-0.845, 9.241, 22.483], [1.553, 3.993, 24.496], [0.404, 5.743, 24.068], [6.804, 0.492, 24.492], [5.657, 9.242, 24.07], [8.741, 6.28, 18.519], [0.405, 2.241, 24.068], [6.176, 2.204, 19.921], [-0.847, 5.744, 22.482], [8.538, 4.005, 20.692], [-0.892, 5.756, 20.373], [2.976, 9.295, 18.904], [1.876, 2.244, 22.68], [7.127, 9.242, 22.679], [7.124, 5.744, 22.678], [7.073, 7.626, 19.04], [8.484, 9.139, 18.668], [1.407, 7.107, 17.07], [0.6, 4.904, 19.391], [6.804, 3.995, 24.496], [4.403, 2.235, 22.486], [9.25, 10.49, 17.483], [-0.848, 2.234, 22.484], [4.167, 2.406, 20.231], [4.239, 1.291, 18.451], [5.656, 2.241, 24.07], [-0.748, 9.28, 20.397], [1.756, 0.468, 19.268], [4.36, 5.794, 20.114], [8.188, 2.11, 19.912], [6.19, 6.89, 15.49], [2.99, 3.994, 22.972], [0.808, 3.315, 18.26], [1.553, 7.493, 24.494], [4.404, 9.241, 22.486], [-1.194, 3.687, 17.59], [8.241, 0.494, 22.967], [5.656, 5.743, 24.07], [1.876, 9.243, 22.679], [-0.887, 3.995, 24.438], [2.991, 7.495, 22.969], [4.363, 0.494, 24.442], [-0.888, 0.493, 24.44], [2.1, 2.461, 19.489], [4.347, 9.142, 20.402], [6.138, 5.574, 18.963], [8.241, 7.494, 22.967], [8.793, 5.229, 17.073], [0.815, 1.672, 14.437], [2.79, 10.374, 15.128], [4.716, 1.553, 14.941], [7.474, 9.346, 14.468], [7.169, 5.266, 16.504], [1.563, 1.409, 17.116], [4.634, 5.643, 16.363], [0.725, 10.541, 20.811], [1.388, 0.523, 15.664], [5.808, 3.067, 16.812], [0.408, 7.588, 14.858], [6.534, 5.676, 13.934], [8.208, 7.856, 14.733], [0.15, 9.85, 15.911], [2.533, 6.24, 15.018], [0.34, 7.479, 20.325], [8.386, 0.395, 20.836], [7.752, 9.998, 12.829], [2.63, 5.876, 16.614], [5.869, 8.768, 14.647], [8.105, 10.342, 15.702], [5.483, 4.518, 17.524], [5.841, 0.69, 18.169], [5.89, 9.731, 19.207]]}, "run_times": ["melt and quench of 2 cells with the learned potential PET-MAD, 64 runs (169 atoms): 2,301 to 7,429 s each on 4 vCPUs (AMD EPYC, Intel Xeon).", "r²SCAN relaxation, 128 runs (169 atoms): 111 to 795 s each on 16 vCPUs (AMD EPYC, Intel Xeon).", "HSE06 single point, 4 runs (169 atoms): 723 to 1,147 s each on 16 vCPUs (AMD EPYC, Intel Xeon)."]}